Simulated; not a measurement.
{"formula": "LiTl3Cl6", "space_group": "P2_1/c", "property": "refractive index and optical absorption", "method": {"name": "r²SCAN+rVV10 by independent particles, moved to HSE06's gap, without excitons, local fields, phonons or spin–orbit coupling", "program": "dft", "known_error": "In our tests on 54 crystals with direct gaps over 1.2 eV, it missed the refractive index measured below the gap by 3% on average, while Abbe numbers were about a quarter too high, and absorption near the edge was often only half the measured."}, "notes": ["If p, d or f levels of Tl form a band edge, spin–orbit coupling mixes them, which can brighten a weak or forbidden transition, though not one that parity forbids, and can shrink the spread between polarisations.", "The onsets share the error of HSE06's gap. In our tests on 150 semiconductors to which it gave 1 to 4 eV, HSE06 missed the measured gap by 0.3 eV on average, and was up to about 1 eV too narrow in ionic ones.", "The remaining notes are on the crystal's structure and ground state.", "The gap of a halide in r²SCAN+rVV10 is typically 25 to 35% too narrow, by our tests."], "values": {"refractive_index_at_long_wavelengths": 2.03, "electronic_permittivity": 4.14, "refractive_index_at_589_nm": 2.12, "refractive_index_at_589_nm_by_polarisation": {"along b": 2.12, "at 24° from a": 2.12, "at 10° from c": 2.13}, "birefringence_at_long_wavelengths": 0.008, "birefringence_at_589_nm": 0.01, "abbe_number": null, "onset_of_direct_absorption_at_1_per_μm_eV": 2.87, "onset_above_band_gap_eV": 0.37, "onset_of_direct_absorption_at_10_per_μm_eV": 3.77, "direct_absorption_at_589_nm_per_μm": 0, "efficiency_of_an_ideal_solar_cell_0.5_μm_thick_by_direct_absorption_percent": 6.2}, "structure": {"cell": {"a": 7.032, "b": 7.143, "c": 12.373, "beta": 124.38}, "sites": [["Li", "2a", 0, 0, 0], ["Tl", "2d", 0.5, 0, 0.5], ["Tl", "4e", 0.237, 0.0501, 0.7493], ["Cl", "4e", 0.1732, 0.2087, 0.471], ["Cl", "4e", 0.2659, 0.7026, 0.4738], ["Cl", "4e", 0.3057, -0.0009, 0.2485]], "relaxed_in": "r²SCAN+rVV10", "starting_structure": "a calculated one from the Alexandria database"}, "ground_state": {"method": "r²SCAN+rVV10", "program": "dft", "energy_above_hull_meV_per_atom": 4, "magnetic_order": "none"}, "notes_on_the_results": {"notes": ["Every transition is moved up by 0.62 eV, which makes the least direct gap 2.63 eV, as in HSE06. The band gap in HSE06 is 2.50 eV, and without phonons nothing is absorbed between the two.", "The transition across r²SCAN+rVV10's least direct gap, at Γ, is weak: its Kane energy 2|p|²/m is 0.03 eV, as a mean over polarisations. The first transition at that point whose mean Kane energy is 1 eV or more lies 0.96 eV higher.", "Some polarisation reaches 1 per μm at 2.83 eV, and at 2.94 eV all of them do, a spread of 0.11 eV. The first polarisation lies at 19° from c and the last at 54° from a, 90° apart.", "Up to 10 eV, the mean ε₂, smoothed by 0.1 eV, has 5 peaks, of which the lowest in energy and the most prominent are 0.62 at 3.1 eV, 2.6 at 4.2 eV, 6.7 at 6.0 eV and 7.2 at 6.9 eV.", "The mean index rises by 0.0854 from 656 to 486 nm, for an Abbe number of 13.1, which doesn't count, since the crystal absorbs at or near those wavelengths.", "Sunlight (AM1.5G) offers 6.2 mA/cm² above the band gap of 2.50 eV, of which a film 500 nm thick on a mirror, with no reflection at its front, absorbs 3.1 by direct transitions. With only the radiative loss of a perfect absorber with that gap, a film's efficiency would be 6.2%."]}, "run_times": {"this_property": ["HSE06 single point with band energies (20 atoms, 24 k-points, bands at 5 k-points): 31 s on 32 vCPUs (Intel Xeon).", "r²SCAN+rVV10 single point with independent-particle optics (20 atoms, 36 k-points, 18-point k-mesh for the optics, 177 bands, k·p interpolation between the k-points): 44 s on 16 vCPUs (Intel Xeon).", "r²SCAN+rVV10 single point with independent-particle optics (20 atoms, 36 k-points, 1 k-point for the optics, 36 empty bands): 17 s on 16 vCPUs (Intel Xeon).", "Together these used 33 vCPU-minutes."]}}